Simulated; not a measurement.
{"formula": "RbZr2(AsO4)3", "space_group": "R-3c", "property": "large polarons", "method": {"name": "r²SCAN, by Fröhlich's model and Feynman's solution of it, from the band masses, the Born charges and the vibrations at Γ", "program": "dft", "known_error": "In our tests on six simple semiconductors and halides, the electrons' coupling lay within 20% of the value that follows from measurements in five (listed by Devreese, arXiv:cond-mat/0004497) and was half of it in CuCl (whose measured phonon we took from memory), and holes, edges of d or f bands and compounds of Pb, Bi or Po weren't tested."}, "notes": ["Spin–orbit coupling is left out. Where an edge is made of the levels of As, other than s levels, it can change that carrier's mass severalfold, and the other values change with the mass.", "Masses are in electron masses, at the polar phonons' energy from each band edge, and α is the Fröhlich coupling. The model leaves out short-range forces, which can trap a carrier whatever its α.", "Here k is in the reciprocal vectors of the cell that is given.", "The remaining notes are on the crystal's structure and ground state.", "The gap in r²SCAN is typically 20 to 30% too narrow, by our tests."], "caution": "Some of these results are doubtful; see the notes after them.", "values": {"electron_frohlich_coupling": 11.0, "electron_polaron_binding_meV": null, "electron_polaron_mass_m_e": null, "hole_frohlich_coupling": 6.06, "hole_polaron_binding_meV": null, "hole_polaron_mass_m_e": null, "mean_longitudinal_polar_phonon_meV": 61}, "structure": {"cell": {"a": 9.046, "c": 25.158}, "sites": [["Rb", "6b", 0, 0, 0], ["Zr", "12c", 0, 0, 0.1491], ["As", "18e", 0.281, 0, 0.25], ["O", "36f", 0.03, 0.195, 0.9014], ["O", "36f", 0.0576, 0.2091, 0.197]], "relaxed_in": "r²SCAN", "starting_structure": "a calculated one from the Materials Project"}, "ground_state": {"method": "r²SCAN", "program": "dft", "energy_above_hull_meV_per_atom": 0, "magnetic_order": "none"}, "notes_on_the_results": {"notes": ["ε∞ is 3.03 and ε₀ is 10.6, and 1/ε∞ − 1/ε₀, as a mean over directions, is 0.236. The longitudinal polar modes that screen most lie between 42 and 120 meV.", "Electrons, at a point near k = (0.22, 0.11, 0.11): the conductivity mass is 7.0, and α uses ⟨√m⟩² = 8.6. Summed over the polar modes, α is 11.02, and with a mean phonon of 61 meV the length √(ħ/2mω) is 2.7 Å. The polaron is bound by 963 meV, and its mass is 1400. By direction and band, the masses run from about 3.3 to 19 or more, so one mass stands for them only roughly. The polaron's binding and mass count as no value, since so strongly coupled a carrier may well trap itself and hop, which a large polaron's model doesn't describe. At Γ the conduction bands are within 0.04 eV of this edge, so these carriers' values are rough.", "Holes, at Γ: the conductivity mass is 3.0, and α uses ⟨√m⟩² = 2.7. Summed over the polar modes, α is 6.06, and with a mean phonon of 62 meV the length √(ħ/2mω) is 4.8 Å. The polaron is bound by 420 meV, and its mass is 27. With the band's anisotropy, the coupling adds to the polaron's mass, to first order, as α = 6.87 would in a round band. By direction and band, the masses run from about 1.7 to 5.8 or more, so one mass stands for them only roughly. The polaron's binding and mass count as no value, since so strongly coupled a carrier may well trap itself and hop, which a large polaron's model doesn't describe.", "Each band within 0.12 eV of an edge is calculated out to 0.4 Å⁻¹ from it, and interpolated smoothly between the calculated directions. The conductivity mass is from the carriers' mean squared speed in those bands, by Boltzmann's weights. Their kT is set to two fifths of the phonons' energy, so that a parabolic band's current would be carried at that energy.", "For the coupling and the range of masses, a band is taken as a parabola in each direction, which understates α and the polaron's mass where it flattens further out. Where it doesn't reach the phonons' energy, the parabola is fitted where it comes nearest to that, and is rough. In the coupling, a split-off band counts by its Boltzmann factor at 300 K, or is left out if it's over 0.04 eV away and flat in some direction. A polaron's mass is the conductivity mass times the factor that Feynman's whole solution gives for the ellipsoid that best fits its band.", "The lowest vibration at Γ, at 22 cm⁻¹, is too near zero to tell whether the crystal would distort."]}, "run_times": {"this_property": ["r²SCAN DFPT Γ-point phonons, permittivity and Born charges with their ground state (36 atoms, 16 k-points, further k-points of its own for the field's response): 1.7 min on 16 vCPUs (AMD EPYC).", "r²SCAN single point with band energies, 2 runs (36 atoms, 16 k-points): 24 s (bands at 56 k-points) and 85 s (bands at 393 k-points) on 16 vCPUs (AMD EPYC).", "r²SCAN single point with band energies (36 atoms, 16 k-points, bands at 1 k-point): 9 s on 4 vCPUs (AMD EPYC).", "Together these used 57 vCPU-minutes."]}}